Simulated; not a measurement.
{"material": "AlN with Sr on 8.33% of the cation sites and Sn on 8.33% of the cation sites, stress-free", "series": ["AlN with 4 X on cation sites and 4 Sn on cation sites, in a cell of 48 formula units, stress-free: the element X changes", "AlN with 4 Sr on cation sites and 4 X on cation sites, in a cell of 48 formula units, stress-free: the element X changes", "AlN with n Sr on cation sites and n Sn on cation sites, in a cell of 48 formula units, stress-free: the number n changes"], "method": "Plane-wave PAW DFT in our DFT code, with static nuclei, in a neutral periodic cell of 48 formula units, Al40Sr4Sn4N48. Structures were searched with the learned potential PET-MAD, which also proposed the steps, and relaxed on r²SCAN+rVV10's forces at the k-point (¼, ¼, ¼). Values in r²SCAN, PBEsol and LDA are each relaxed again in that functional, on its own lattice, and HSE06's are single points on the r²SCAN+rVV10 structures. Energies, gaps and charges are taken on four k-points that include Γ, after a search for lower electronic states, which also tries spin in the main method, and in the others if the gap is narrow. A gap is between the last filled and the first empty level there, a defect's included. The smooth cutoff is centred at 570 eV, or 510 eV in HSE06. The cell's size and c/a are free, and it keeps its hexagonal shape. The cations are in one fixed quasi-random arrangement. Coordinations are Hoppe's effective ones, with their weighted bond lengths. The dopants' and vacancies' sites aren't searched again in the reversed state, so it can differ in energy. Uniform reversal is a climbing elastic band on which the columns of atoms along c are held in step. The atoms are otherwise free. A barrier is its top over the starting state. That top wasn't tested for a second unstable direction, so a lower way may lie beside it. The polarisation is half the charge that a reversal moves along c, by Berry phases. Those phases, and the images' and the reversed state's energies, are at (¼, ¼, ¼). The steepest slope is the field along c at which the band's own path would run downhill throughout. Nothing is relaxed in a field, so it only estimates the intrinsic coercive field. Real films switch by nuclei and moving walls, at lower fields. The free path holds no atoms, and its barrier depends on the cell's size. It was searched with PET-MAD, on which its way between the saddles rests. The other methods have only the saddle that is highest in the main one.", "known_errors": ["The checks against measurements give mean differences, for r²SCAN+rVV10 unless another method is named. Our marks were set beforehand. A value's is in brackets, and changes between compositions or stresses have to be within 50% of their size, with 80% going the right way.", "The polarisation, against the remanent one of AlScN, AlBN, AlYN, AlGdN, GaScN and ZnMgO films: 7% off on 15 values (mark 10%); the changes are 37% off; 6 of 6 go the right way. This met our marks.", "The steepest slope of a uniform reversal's energy against its polarisation, in stress-free cells, against alloy films' coercive fields: 4.0 times as large on 9 values (mark 50%). This missed our marks. In clamped AlScN it's 6 times. Films switch by nuclei and moving walls.", "That slope's relative changes, against those of coercive fields: the changes are 39% off; 12 of 14 go the right way. This met our marks.", "Barriers have no measured values. Other dopants weren't checked, nor the effects of vacancies.", "VASP's r²SCAN+rVV10 differs by 1% on 6 barriers (of 228 meV per formula unit on average).", "In undoped crystals, on 24 barriers (of 409 meV per formula unit on average), the differences from the RPA are 3% for r²SCAN+rVV10, 4% for r²SCAN, 8% for PBEsol, 4% for LDA and 2% for HSE06.", "The free path is searched twice, the second time harder, and the lower sound one is kept. ", "Our DFT code warns that the Berry phases' mesh is coarse, but 2×2×4 k-points changed 7 polarisations by 0.2% at most.", "Another quasi-random arrangement of the dopants changed 12 uniform barriers by 4% on average, and 19 meV per formula unit at most."], "starting_state": {"r²SCAN+rVV10": {"a_A": 3.205, "c_A": 5.13, "c_over_a": 1.601, "mean_u": 0.3823, "least_and_most_buckling_of_a_column_A": [0.26, 0.73], "volume_per_cation_site_A3": 22.81, "by_element": {"Al": {"coordination": 3.9, "bond_A": 1.905, "bader_charge_e": 2.49}, "Sr": {"coordination": 4.1, "bond_A": 2.361, "bader_charge_e": 1.41}, "Sn": {"coordination": 4.1, "bond_A": 2.067, "bader_charge_e": 2.04}, "N": {"coordination": 3.7, "bond_A": 1.919, "bader_charge_e": -2.36}}}, "gap_eV": {"r²SCAN+rVV10": 2.23, "HSE06": 3.07}}, "uniform_reversal": {"by the layered hexagonal structure": {"motion": "Each buckled layer flattens, and buckles the other way.", "barrier_meV_per_formula_unit": {"r²SCAN+rVV10": 308.6, "r²SCAN": 317.3, "PBEsol": 263.4, "LDA": 265.7, "HSE06": 304.9}, "polarisation_uC_per_cm2": {"r²SCAN+rVV10": 126.6, "r²SCAN": 126.3, "PBEsol": 125.9, "LDA": 127.9}, "steepest_slope_as_a_field_there_and_back_MV_per_cm": {"r²SCAN+rVV10": [33.5, 32.1], "r²SCAN": [34.4, 33.2], "PBEsol": [28.8, 27.7], "LDA": [29.7, 28.5]}, "reversed_state's_energy_meV_per_formula_unit": {"r²SCAN+rVV10": 12.1, "r²SCAN": 12.1, "PBEsol": 10.9, "LDA": 11.0}, "r²SCAN+rVV10": {"anions'_mean_travel_against_the_cations_A": 1.21, "effective_charge_of_an_anion_over_that_travel_e": -2.98, "images": {"charge_switched_uC_per_cm2": [0.0, 6.3, 16.1, 30.8, 53.0, 85.4, 128.6, 168.2, 199.4, 221.0, 235.8, 246.3, 253.2], "energy_meV_per_formula_unit": [0.0, 16.7, 62.6, 129.7, 208.3, 278.7, 308.8, 282.0, 216.0, 140.8, 75.3, 29.1, 12.1], "largest_force_left_eV_per_A": 0.07}}, "top": {"r²SCAN+rVV10": {"a_A": 3.395, "c_A": 4.369, "c_over_a": 1.287, "mean_u": 0.5024, "least_and_most_buckling_of_a_column_A": [-0.02, 0.01], "volume_per_cation_site_A3": 21.8, "by_element": {"Al": {"coordination": 4.2, "bond_A": 1.953, "bader_charge_e": 2.5}, "Sr": {"coordination": 5.0, "bond_A": 2.326, "bader_charge_e": 1.37}, "Sn": {"coordination": 4.8, "bond_A": 2.097, "bader_charge_e": 2.15}, "N": {"coordination": 4.0, "bond_A": 1.97, "bader_charge_e": -2.38}}}, "gap_eV": {"r²SCAN+rVV10": 2.15, "HSE06": 2.89}}}}, "lowest_free_path_found": {"search": "PET-MAD relaxed 10 paths, towards 1 reversed state. The one that was kept, by its r²SCAN+rVV10 top, began as the route by the layered hexagonal structure, taken by single columns. It has 18 high summits in PET-MAD, of which r²SCAN+rVV10 refined 1.", "barrier_meV_per_formula_unit": {"r²SCAN+rVV10": 70.2, "r²SCAN": 66.5, "PBEsol": 70.5, "LDA": 73.5, "HSE06": 68.1}, "r²SCAN+rVV10": {"barrier_eV_per_cell": 3.37, "barrier_over_the_lowest_uniform_one": 0.23, "columns_at_the_top": {"under a fifth of the way": 12, "on their way": 1, "over four fifths of the way": 11}}, "top": {"r²SCAN+rVV10": {"a_A": 3.211, "c_A": 5.21, "c_over_a": 1.623, "mean_u": 0.4879, "least_and_most_buckling_of_a_column_A": [-0.78, 0.78], "volume_per_cation_site_A3": 23.26, "by_element": {"Al": {"coordination": 3.9, "bond_A": 1.897, "bader_charge_e": 2.49}, "Sr": {"coordination": 4.4, "bond_A": 2.416, "bader_charge_e": 1.42}, "Sn": {"coordination": 4.1, "bond_A": 2.073, "bader_charge_e": 2.04}, "N": {"coordination": 3.6, "bond_A": 1.911, "bader_charge_e": -2.36}}}, "gap_eV": {"r²SCAN+rVV10": 1.95, "HSE06": 2.78}}}, "changes": {"from": "AlN, stress-free", "the barrier to uniform reversal by the layered hexagonal structure, in meV per formula unit": {"r²SCAN+rVV10": 82.4, "r²SCAN": 82.5, "PBEsol": 68.9, "LDA": 71.6, "HSE06": 81.3, "methods_agree_on_the_sign": "yes"}, "the barrier on the lowest free path found, in meV per formula unit": {"r²SCAN+rVV10": -24.8, "r²SCAN": -24.9, "PBEsol": -22.0, "LDA": -22.5, "HSE06": -23.9, "methods_agree_on_the_sign": "yes"}, "the polarisation that reverses by the layered hexagonal structure, in μC/cm²": {"r²SCAN+rVV10": -8.4, "r²SCAN": -8.4, "PBEsol": -7.9, "LDA": -8.1, "methods_agree_on_the_sign": "yes"}}, "r²SCAN+rVV10_structure_at_the_top_by_the_layered_hexagonal_structure": {"cell_A": [[10.185, 0.0, 0.0], [0.0, 11.76, 0.0], [0.0, 0.0, 8.738]], "fractional_positions": {"Al": "0.0001 0.0012 0.9721; 0.1595 0.2458 0.9725; 0.9984 0.1643 0.2190; 0.1597 0.4093 0.2096; 0.9950 0.0010 0.4681; 0.1581 0.2507 0.4683; 0.9971 0.1648 0.7213; 0.1516 0.4029 0.7306; 0.0037 0.5020 0.9598; 0.1484 0.7599 0.9650; 0.0008 0.6667 0.2170; 0.1594 0.9213 0.2148; 0.9984 0.5025 0.4807; 0.1488 0.7547 0.4754; 0.9949 0.6664 0.7232; 0.1540 0.9230 0.7251; 0.3267 0.9943 0.9702; 0.5002 0.2487 0.9826; 0.3279 0.1709 0.2063; 0.5016 0.4114 0.2143; 0.5002 0.2473 0.4565; 0.3276 0.1638 0.7357; 0.3287 0.4904 0.9655; 0.5044 0.7504 0.9554; 0.4997 0.9207 0.2224; 0.5159 0.7541 0.4856; 0.5071 0.9204 0.7172; 0.8344 0.2530 0.9586; 0.6690 0.1679 0.2305; 0.6750 0.9964 0.4704; 0.8354 0.2474 0.4804; 0.6670 0.1620 0.7084; 0.8413 0.4185 0.7202; 0.6724 0.5027 0.9588; 0.8436 0.7505 0.9606; 0.8405 0.9186 0.2250; 0.6763 0.5032 0.4809; 0.8427 0.7539 0.4792; 0.6832 0.6733 0.7203; 0.8409 0.9175 0.7147", "Sr": "0.3302 0.0092 0.4714; 0.5126 0.4007 0.7211; 0.3277 0.6729 0.7200; 0.6693 0.0045 0.9705", "Sn": "0.3280 0.6675 0.2164; 0.3261 0.4849 0.4780; 0.8403 0.4131 0.2190; 0.6742 0.6719 0.2198", "N": "0.9978 0.0057 0.2213; 0.1567 0.2483 0.2108; 0.9994 0.1655 0.4735; 0.1433 0.4090 0.4676; 0.9960 0.0061 0.7210; 0.1583 0.2435 0.7317; 0.9919 0.1663 0.9690; 0.1602 0.4132 0.9748; 0.0095 0.5063 0.2197; 0.1518 0.7560 0.2102; 0.9986 0.6616 0.4736; 0.1377 0.9067 0.4645; 0.0012 0.4995 0.7234; 0.1322 0.7670 0.7317; 0.9966 0.6610 0.9689; 0.1588 0.9206 0.9789; 0.3307 0.0026 0.2009; 0.5003 0.2458 0.2198; 0.3274 0.2067 0.4660; 0.5182 0.4163 0.4469; 0.3231 0.9977 0.7458; 0.4980 0.2093 0.7213; 0.3294 0.1723 0.9783; 0.4994 0.4204 0.9932; 0.3262 0.4841 0.2237; 0.5034 0.7581 0.2251; 0.3280 0.6739 0.4555; 0.5230 0.9073 0.4725; 0.3052 0.4772 0.7235; 0.5330 0.7596 0.7188; 0.3353 0.6583 0.9846; 0.4762 0.9020 0.9695; 0.6713 0.0009 0.2418; 0.8373 0.2421 0.2302; 0.6689 0.1709 0.4651; 0.8364 0.4181 0.4748; 0.6788 0.0008 0.6967; 0.8331 0.2537 0.7121; 0.6703 0.2003 0.9756; 0.8413 0.4180 0.9668; 0.6661 0.4980 0.2138; 0.8482 0.7546 0.2278; 0.6765 0.6648 0.4716; 0.8394 0.9147 0.4685; 0.6990 0.5166 0.7270; 0.8394 0.7534 0.7147; 0.6746 0.6702 0.9700; 0.8618 0.9020 0.9736"}}, "run_times": ["one route's r²SCAN+rVV10 relaxations and elastic bands in our DFT code, with starts and steps from PET-MAD (96 atoms): 677 s on 8 vCPUs (AMD EPYC 9755).", "a search for paths with PET-MAD, and its r²SCAN+rVV10 saddles in our DFT code, 2 runs (96 atoms): 2,179 to 4,936 s each on 16 vCPUs (Intel Xeon 6975P-C).", "r²SCAN+rVV10 single points in our DFT code, with a search for lower electronic states and Bader charges (96 atoms): 452 s on 8 vCPUs (AMD EPYC 9755).", "the phases, bands and saddle relaxed again in r²SCAN, in our DFT code, with steps from PET-MAD (96 atoms): 371 s on 8 vCPUs (AMD EPYC 9755).", "r²SCAN single points in our DFT code, with a search for lower electronic states (96 atoms): 102 s on 8 vCPUs (AMD EPYC 9755).", "the phases, bands and saddle relaxed again in PBEsol, in our DFT code, with steps from PET-MAD (96 atoms): 332 s on 8 vCPUs (AMD EPYC 9755).", "PBEsol single points in our DFT code, with a search for lower electronic states (96 atoms): 84 s on 8 vCPUs (AMD EPYC 9755).", "the phases, bands and saddle relaxed again in LDA, in our DFT code, with steps from PET-MAD (96 atoms): 418 s on 8 vCPUs (AMD EPYC 9755).", "LDA single points in our DFT code, with a search for lower electronic states (96 atoms): 74 s on 8 vCPUs (AMD EPYC 9755).", "HSE06 single points in our DFT code, with a search for lower electronic states (96 atoms): 34 s on one H100.", "r²SCAN+rVV10 single points in our DFT code, with a search for lower electronic states and Berry phases (96 atoms): 148 s on 8 vCPUs (AMD EPYC 9755).", "r²SCAN single points in our DFT code, with a search for lower electronic states and Berry phases (96 atoms): 127 s on 8 vCPUs (AMD EPYC 9755).", "PBEsol single points in our DFT code, with a search for lower electronic states and Berry phases (96 atoms): 107 s on 8 vCPUs (AMD EPYC 9755).", "LDA single points in our DFT code, with a search for lower electronic states and Berry phases (96 atoms): 76 s on 8 vCPUs (AMD EPYC 9755)."]}